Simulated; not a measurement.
{"material": "amorphous SiO₂/largely crystalline HfO₂ with an oxide layer of Ba", "family": "dipole layers between amorphous silica and largely crystalline hafnia", "design": {"dopant": "Ba", "codopant": null, "share": 50}, "added_cations_1e14_per_cm2": {"Ba": 7.26}, "method": "Learned potentials made this structure. NEP89 quenched the two films, and PET-MAD relaxed them, and then, with every mass set to 25 u, melted the middle of the stack at 5000 K, held it at 3200 K for 4.5 ps, cooled it to 1400 K in 9 ps and then to 100 K, and relaxed it. r²SCAN at 500 eV (PAW, Γ point, dipole correction) then relaxed it for up to 12 steps, towards 0.12 eV/Å. Atoms tagged 0 stayed where the potentials put them, and those tagged 2 moved as one body. The undoped stacks' and crystalline oxides' values were calculated beforehand in the DFT code, with the same PAW files. A threshold shift is the vacuum step of a blank, which is the same stack with a layer of HfO₂, less this stack's.", "check_against_measurements": "This method missed its check: for six elements, differences between mean shifts were 0.32 V off, where 0.25 was allowed and predicting no change gives 0.44. That supports a large change's direction, and not its size. The other quantities are unchecked. No measured shift was compared for Ba.", "limits": "There is no silicon channel, gate metal or fixed charge, and the layer was put at the interface by hand. The potentials have no explicit long-range electrostatics. PET-MAD's energies favour large dipoles more than r²SCAN's do, so it probably exaggerates differences between layers. The slab's free faces can set its gap. The melt's height is fixed by an assumed volume for each oxide, which the added thickness mostly repeats.", "note": "This is one small glass. Its step scatters from glass to glass by 0.6 to 1.2 V, depending on the layer, so only the mean of many is a prediction. A state's shares are as the DFT code divides it among the atoms, and another division would give other shares.", "zero_of_the_shifts": "The blank only adds HfO₂ to HfO₂, which should shift nothing, yet its vacuum step lies 0.26 ± 0.05 V from that of the stack with no layer, for an unknown cause. So the zero of these shifts is unsure by about that much, and those from the blank were mostly more negative than the measured ones.", "threshold_shift_of_all_cells_V": {"mean": -1.329, "standard_error": 0.079, "cells": 126, "mean_from_the_stack_with_no_layer": -1.066}, "r2SCAN": {"vacuum_step_hafnia_less_silica_eV": 0.339, "slab_gap_eV": 3.184, "highest_filled_state_shares": {"O": 0.91, "Si": 0.0, "Hf": 0.01, "Ba": 0.07}, "lowest_empty_state_shares": {"O": 0.68, "Si": 0.25, "Hf": 0.0, "Ba": 0.07}, "threshold_shift_V": -2.201, "largest_force_left_eV_per_angstrom": 0.248, "dopants": {"Ba": {"effective_coordination_number": 4.7, "oxygen_bond_angstrom": 2.627, "share_of_its_oxygens_on_Si": 0.67, "share_of_its_oxygens_on_Hf": 0.33}}, "Si_O_Si_bridges": 42, "oxygens_on_one_Si": 12, "O_O_bonds": 0}, "structure_from_the_learned_potentials": {"cell_angstrom": [10.5, 10.5, 30.0], "elements": "O O O O Si O Si O O O O O Si O O Si Si Si O Si Si O O O Si O Si O O Si O O O Si O O O O O Si Si O O Si O O O O O Si Si O O O O O O Si Si O Si O O O Si Si O O Si O O Si O Hf Hf O O O O O O O O O O O O Hf O O Hf Hf O O O Hf Hf O O Hf O Hf Hf O Hf Hf Hf Hf O O Hf O Hf O O O O O O O O O O Hf O O O O Hf Hf Hf Hf O O O O Hf O Hf O O Hf O O O Ba O Ba O Ba Ba O Ba Ba Ba O O O O Ba", "tags": "0100111100100001010001101111000100100000111011001000101111110001101011012121122222111221122212221112111211211122221211112111212221121222222121111111111111111111", "positions_angstrom": [[7.958, 3.794, 7.822], [6.107, 8.672, 10.268], [5.118, 6.359, 5.522], [9.864, 5.05, 6.271], [2.908, 9.752, 9.782], [0.899, 2.94, 10.023], [4.619, 4.138, 10.388], [7.528, 9.446, 12.311], [9.252, 0.925, 7.973], [0.346, 1.408, 5.84], [1.514, 6.634, 12.602], [6.62, 9.999, 7.836], [1.799, 3.466, 8.784], [5.679, 4.941, 7.61], [5.818, 0.955, 5.663], [10.478, 7.125, 12.596], [1.825, 1.175, 6.518], [6.138, 8.698, 11.93], [1.164, 7.209, 6.729], [4.845, 2.131, 6.213], [5.746, 4.946, 5.978], [6.022, 3.466, 9.846], [6.726, 1.497, 12.684], [1.703, 10.051, 6.523], [1.047, 1.41, 10.624], [3.742, 9.731, 15.945], [8.578, 4.591, 13.084], [4.067, 3.754, 11.792], [5.318, 7.782, 7.851], [0.31, 5.913, 7.303], [3.46, 8.271, 6.177], [9.494, 5.94, 13.146], [8.858, 8.914, 9.002], [5.643, 9.071, 8.785], [2.762, 8.865, 11.074], [2.117, 8.838, 8.602], [7.311, 4.863, 5.513], [4.976, 3.59, 5.461], [1.847, 2.175, 7.806], [2.095, 8.552, 7.003], [9.122, 7.392, 9.601], [6.406, 7.1, 12.285], [8.015, 0.638, 10.402], [9.296, 1.217, 6.344], [7.532, 4.783, 11.818], [3.299, 4.005, 9.311], [4.357, 10.012, 9.103], [9.771, 6.56, 8.328], [7.744, 6.606, 9.956], [6.4, 3.652, 8.294], [5.002, 7.804, 6.251], [8.697, 2.614, 5.767], [10.101, 7.346, 10.922], [8.28, 0.032, 5.794], [0.006, 0.296, 10.102], [9.206, 0.729, 12.896], [5.232, 5.7, 10.473], [9.084, 0.034, 9.336], [7.813, 0.539, 12.055], [10.364, 8.406, 13.549], [6.719, 10.214, 6.198], [3.318, 1.574, 5.94], [5.481, 2.404, 7.723], [1.061, 1.604, 12.234], [10.303, 1.858, 13.303], [8.514, 4.124, 6.325], [2.477, 0.798, 10.152], [6.064, 8.851, 5.574], [6.743, 6.02, 11.106], [4.916, 9.304, 12.712], [1.253, 4.799, 8.035], [4.934, 9.503, 16.983], [6.26, 2.436, 22.715], [8.603, 9.419, 20.45], [7.724, 2.433, 24.108], [10.37, 5.902, 18.98], [7.169, 9.405, 18.972], [1.007, 5.936, 22.718], [1.007, 9.44, 22.715], [1.01, 2.439, 22.725], [8.982, 9.449, 22.517], [3.771, 7.69, 24.474], [4.559, 9.613, 18.662], [7.571, 0.721, 20.665], [9.913, 9.653, 18.882], [6.577, 4.181, 24.537], [3.734, 9.45, 22.518], [0.844, 0.688, 19.453], [4.833, 2.487, 18.82], [3.769, 4.188, 24.484], [5.147, 7.684, 23.008], [7.729, 5.933, 24.106], [10.114, 4.126, 20.865], [1.332, 7.688, 24.527], [8.985, 2.437, 22.526], [5.141, 0.686, 23.007], [6.216, 4.137, 18.845], [5.695, 8.043, 17.012], [7.602, 7.606, 20.669], [10.391, 0.689, 23.01], [4.86, 0.673, 20.77], [6.243, 7.567, 19.025], [3.411, 9.398, 20.313], [6.582, 7.684, 24.533], [3.694, 5.92, 20.431], [6.158, 0.726, 19.11], [7.729, 9.438, 24.104], [3.555, 2.45, 20.371], [10.075, 0.692, 20.969], [2.441, 4.362, 20.155], [2.479, 5.936, 24.104], [6.256, 9.435, 22.718], [2.478, 2.437, 24.112], [9.017, 4.188, 24.481], [0.204, 7.797, 16.95], [1.325, 0.686, 24.536], [5.986, 0.28, 17.006], [4.935, 5.869, 18.876], [2.411, 7.445, 19.977], [10.067, 2.31, 18.923], [9.016, 0.685, 24.482], [10.128, 7.787, 20.774], [4.873, 4.13, 20.889], [8.832, 5.948, 20.368], [6.574, 0.686, 24.533], [2.357, 0.647, 20.804], [3.767, 0.689, 24.48], [1.328, 4.19, 24.539], [10.394, 7.689, 23.005], [8.668, 2.456, 20.398], [0.638, 7.94, 18.863], [10.393, 4.185, 23.013], [7.624, 4.239, 20.402], [8.984, 5.939, 22.521], [9.021, 7.69, 24.474], [3.736, 5.934, 22.521], [2.478, 9.441, 24.102], [3.734, 2.441, 22.526], [5.141, 4.182, 23.012], [2.097, 2.23, 18.866], [6.258, 5.932, 22.722], [0.805, 3.976, 19.013], [4.877, 7.768, 20.769], [7.369, 2.328, 18.723], [6.458, 4.292, 16.94], [2.632, 8.756, 13.724], [7.768, 4.506, 14.456], [4.253, 1.542, 12.788], [9.617, 3.316, 12.97], [5.343, 5.361, 15.032], [2.375, 6.524, 10.35], [0.335, 1.527, 14.769], [9.424, 5.551, 16.45], [6.82, 2.2, 15.508], [2.576, 2.23, 16.268], [1.927, 9.588, 18.834], [4.511, 2.986, 14.914], [0.961, 4.188, 17.1], [7.598, 6.113, 18.645], [9.607, 9.592, 15.58]]}, "structure_after_r2SCAN": {"cell_angstrom": [10.5, 10.5, 30.0], "elements": "O O O O Si O Si O O O O O Si O O Si Si Si O Si Si O O O Si O Si O O Si O O O Si O O O O O Si Si O O Si O O O O O Si Si O O O O O O Si Si O Si O O O Si Si O O Si O O Si O Hf Hf O O O O O O O O O O O O Hf O O Hf Hf O O O Hf Hf O O Hf O Hf Hf O Hf Hf Hf Hf O O Hf O Hf O O O O O O O O O O Hf O O O O Hf Hf Hf Hf O O O O Hf O Hf O O Hf O O O Ba O Ba O Ba Ba O Ba Ba Ba O O O O Ba", "tags": "0100111100100001010001101111000100100000111011001000101111110001101011012121122222111221122212221112111211211122221211112111212221121222222121111111111111111111", "positions_angstrom": [[7.958, 3.794, 7.822], [6.068, 8.669, 10.278], [5.118, 6.359, 5.522], [9.864, 5.05, 6.271], [2.908, 9.739, 9.796], [0.87, 2.932, 9.99], [4.604, 4.101, 10.391], [7.484, 9.45, 12.298], [9.252, 0.925, 7.973], [0.346, 1.408, 5.84], [1.382, 6.394, 12.475], [6.62, 9.999, 7.836], [1.799, 3.466, 8.784], [5.679, 4.941, 7.61], [5.818, 0.955, 5.663], [10.402, 7.042, 12.488], [1.825, 1.175, 6.518], [6.131, 8.615, 11.945], [1.164, 7.209, 6.729], [4.845, 2.131, 6.213], [5.746, 4.946, 5.978], [6.003, 3.453, 9.83], [6.542, 1.451, 12.532], [1.703, 10.051, 6.523], [1.009, 1.408, 10.611], [3.008, 10.281, 15.486], [8.46, 4.587, 12.852], [4.121, 3.696, 11.813], [5.318, 7.782, 7.851], [0.31, 5.913, 7.303], [3.46, 8.271, 6.177], [9.299, 5.979, 13.059], [8.858, 8.914, 9.002], [5.643, 9.071, 8.785], [2.764, 8.846, 11.082], [2.117, 8.838, 8.602], [7.311, 4.863, 5.513], [4.976, 3.59, 5.461], [1.847, 2.175, 7.806], [2.095, 8.552, 7.003], [9.066, 7.386, 9.542], [6.508, 7.025, 12.182], [7.893, 0.606, 10.291], [9.296, 1.217, 6.344], [7.57, 4.756, 11.485], [3.286, 3.978, 9.323], [4.357, 10.012, 9.103], [9.771, 6.56, 8.328], [7.639, 6.647, 9.736], [6.4, 3.652, 8.294], [5.002, 7.804, 6.251], [8.697, 2.614, 5.767], [10.019, 7.279, 10.846], [8.28, 0.032, 5.794], [-0.052, 0.306, 10.112], [9.106, 0.81, 12.68], [5.171, 5.688, 10.429], [9.051, 0.028, 9.322], [7.68, 0.548, 11.937], [10.408, 8.381, 13.339], [6.719, 10.214, 6.198], [3.318, 1.574, 5.94], [5.481, 2.404, 7.723], [1.006, 1.637, 12.212], [10.16, 1.953, 13.152], [8.514, 4.124, 6.325], [2.433, 0.778, 10.137], [6.064, 8.851, 5.574], [6.728, 6.016, 10.925], [4.897, 9.039, 12.816], [1.253, 4.799, 8.035], [4.14, 9.921, 16.573], [5.392, 2.728, 22.218], [7.767, 9.699, 19.957], [6.857, 2.726, 23.61], [9.57, 6.186, 18.518], [6.292, 9.693, 18.535], [0.139, 6.228, 22.221], [0.139, 9.733, 22.217], [0.142, 2.732, 22.227], [8.115, 9.742, 22.02], [2.903, 7.982, 23.976], [3.676, 10.097, 18.187], [6.74, 1.016, 20.204], [9.08, 9.904, 18.362], [5.709, 4.474, 24.04], [2.866, 9.743, 22.021], [0.002, 0.973, 18.945], [3.987, 2.802, 18.318], [2.901, 4.48, 23.987], [4.279, 7.977, 22.511], [6.862, 6.225, 23.609], [9.266, 4.396, 20.366], [0.464, 7.981, 24.029], [8.117, 2.729, 22.028], [4.273, 0.979, 22.51], [5.39, 4.422, 18.322], [4.73, 8.403, 16.586], [6.757, 7.884, 20.199], [9.523, 0.981, 22.512], [4.004, 0.996, 20.317], [5.428, 7.834, 18.539], [2.563, 9.712, 19.842], [5.714, 7.976, 24.036], [2.883, 6.21, 19.941], [5.324, 1.025, 18.702], [6.862, 9.73, 23.606], [2.707, 2.755, 19.895], [9.229, 0.985, 20.453], [1.623, 4.675, 19.632], [1.611, 6.228, 23.606], [5.389, 9.728, 22.221], [1.61, 2.73, 23.615], [8.149, 4.48, 23.984], [-0.346, 8.008, 16.508], [0.457, 0.978, 24.039], [5.26, 0.609, 16.59], [4.144, 6.141, 18.387], [1.597, 7.739, 19.51], [9.216, 2.601, 18.386], [8.148, 0.978, 23.985], [9.282, 8.079, 20.296], [4.028, 4.419, 20.403], [8.008, 6.247, 19.87], [5.706, 0.979, 24.035], [1.491, 0.94, 20.316], [2.899, 0.981, 23.983], [0.461, 4.482, 24.041], [9.526, 7.981, 22.508], [7.851, 2.757, 19.905], [-0.137, 8.204, 18.435], [9.525, 4.478, 22.515], [6.79, 4.553, 19.85], [8.116, 6.231, 22.024], [8.153, 7.982, 23.977], [2.869, 6.226, 22.024], [1.61, 9.733, 23.605], [2.866, 2.733, 22.029], [4.274, 4.475, 22.515], [1.26, 2.515, 18.406], [5.39, 6.224, 22.224], [-0.007, 4.257, 18.496], [4.038, 8.072, 20.256], [6.539, 2.602, 18.251], [5.792, 4.57, 16.449], [2.56, 8.407, 13.822], [7.501, 4.43, 14.099], [4.05, 1.249, 12.78], [9.557, 3.391, 12.684], [4.894, 5.119, 14.134], [2.332, 6.519, 10.281], [-0.013, 1.683, 14.677], [8.698, 5.924, 16.021], [6.649, 2.375, 15.482], [2.215, 2.506, 15.986], [1.103, 9.88, 18.356], [4.264, 2.891, 14.571], [0.241, 4.508, 16.622], [6.848, 6.497, 18.108], [9.291, 9.794, 15.097]]}, "run_times": ["melt and quench of 2 cells with the learned potential PET-MAD, 64 runs (160 atoms): 2,282 to 7,462 s each on 4 vCPUs (AMD EPYC, Intel Xeon).", "r²SCAN relaxation, 126 runs (160 atoms): 100 to 864 s each on 16 vCPUs (AMD EPYC, Intel Xeon).", "HSE06 single point, 4 runs (160 atoms): 441 to 710 s each on 16 vCPUs (AMD EPYC, Intel Xeon)."]}